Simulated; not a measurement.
{"formula": "K5NaO3", "space_group": "C2/m", "property": "refractive index and optical absorption", "method": {"name": "r²SCAN by independent particles, moved to HSE06's gap, without excitons, local fields, phonons or spin–orbit coupling", "program": "dft", "known_error": "In our tests on 54 crystals with direct gaps over 1.2 eV, it missed the refractive index measured below the gap by 3% on average, while Abbe numbers were about a quarter too high, and absorption near the edge was often only half the measured."}, "notes": ["The onsets share the error of HSE06's gap. In our tests on 150 semiconductors to which it gave 1 to 4 eV, HSE06 missed the measured gap by 0.3 eV on average, and was up to about 1 eV too narrow in ionic ones."], "caution": "Some of these results are doubtful; see the notes after them.", "values": {"refractive_index_at_long_wavelengths": 1.71, "electronic_permittivity": 2.91, "refractive_index_at_589_nm": 1.92, "refractive_index_at_589_nm_by_polarisation": {"at 43° from a": 1.81, "along b": 1.97, "at 25° from c": 1.99}, "birefringence_at_long_wavelengths": 0.069, "birefringence_at_589_nm": 0.175, "abbe_number": null, "onset_of_direct_absorption_at_1_per_μm_eV": 2.13, "onset_above_band_gap_eV": 0.18, "onset_of_direct_absorption_at_10_per_μm_eV": 2.81, "direct_absorption_at_589_nm_per_μm": 0.81, "efficiency_of_an_ideal_solar_cell_0.5_μm_thick_by_direct_absorption_percent": 18.6}, "structure": {"cell": {"a": 11.659, "b": 8.61, "c": 8.834, "beta": 107.68}, "sites": [["K", "4g", 0, 0.3026, 0], ["K", "4i", 0.2283, 0, 0.0558], ["K", "4i", 0.46, 0, 0.6458], ["K", "8j", 0.1892, 0.1792, 0.6347], ["Na", "4i", 0.0822, 0, 0.2889], ["O", "2a", 0, 0, 0], ["O", "2c", 0, 0, 0.5], ["O", "4i", 0.296, 0, 0.3756], ["O", "4i", 0.3399, 0, 0.8435]], "relaxed_in": "r²SCAN", "starting_structure": "a calculated one from the Alexandria database"}, "ground_state": {"method": "r²SCAN", "program": "dft", "energy_above_hull_meV_per_atom": 88, "magnetic_order": "none"}, "notes_on_the_results": {"notes": ["Every transition is moved up by 0.88 eV, which makes the least direct gap 1.98 eV, as in HSE06. The band gap in HSE06 is 1.95 eV, and without phonons nothing is absorbed between the two.", "The transition across r²SCAN's least direct gap, at Γ, is weak: its Kane energy 2|p|²/m is 0.09 eV, as a mean over polarisations. No transition at that point up to 3.0 eV higher has a mean Kane energy of 1 eV.", "Some polarisation reaches 1 per μm at 2.05 eV, and at 2.35 eV all of them do, a spread of 0.29 eV. The first polarisation lies at 23° from c and the last at 50° from a, 81° apart.", "Up to 9 eV, the mean ε₂, smoothed by 0.1 eV, has peaks of 1.4 at 3.0 eV, 1.5 at 4.6 eV and 1.8 at 6.5 eV.", "Light of 589 nm lies above the direct gap, so the index there is the real part of a complex one, which we haven't tested and which can change fast with the wavelength. The mean index rises by 0.1172 from 656 to 486 nm, for an Abbe number of 7.9, which doesn't count, since the crystal absorbs at or near those wavelengths.", "Sunlight (AM1.5G) offers 15.8 mA/cm² above the band gap of 1.95 eV, of which a film 500 nm thick on a mirror, with no reflection at its front, absorbs 12.3. With only the radiative loss of a perfect absorber with that gap, a film's efficiency would be 18.6%.", "The remaining notes are on the crystal's structure and ground state.", "At its size, the gap in r²SCAN is typically 20 to 40% too narrow, by our tests, and can be under half the real one."]}, "run_times": {"this_property": ["HSE06 single point with band energies (18 atoms, 45 k-points, bands at 6 k-points): 24 s on 32 vCPUs (Intel Xeon).", "r²SCAN single point with independent-particle optics (18 atoms, 48 k-points, 150 bands, k·p interpolation between the k-points): 71 s on 4 vCPUs (Intel Xeon).", "r²SCAN single point with independent-particle optics (18 atoms, 48 k-points, 1 k-point for the optics, 27 empty bands): 35 s on 4 vCPUs (Intel Xeon).", "Together these used 20 vCPU-minutes."]}}